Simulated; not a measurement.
{"formula": "CaLa3Cu2", "space_group": "Pmc2_1", "property": "optical response and colour of a metal", "method": {"name": "r²SCAN", "program": "dft", "known_error": "In our tests on 21 metals, its reflectance near 633 nm missed the measured one by 4 percentage points in the median, but by 19 to 28 in copper, TiN and AuAl₂, and in an earlier test by 38 in VN."}, "notes": ["The spectrum is that of independent particles, without local fields or spin–orbit coupling. The free electrons' damping isn't calculated, but taken as 0.1 eV. The transitions between bands are smeared by 0.1 eV, and their lifetimes, which would smooth peaks and dips, are left out.", "A reflectance is a flat surface's at normal incidence, and the colour is that of its mirror reflection in daylight. They and ε are means over polarisations. The film is free-standing and has that mean ε, and the sunlight is AM1.5G. The sphere is far smaller than the wavelength, and a value for a range is a mean over photon energy. The dip is the lowest clear local minimum from 390 to 750 nm, and its place is only rough.", "r²SCAN puts the filled d bands of Cu too high, so any transitions from them begin too low, in a true metal by some tenths of an eV. r²SCAN misplaces the f levels of La, so the transitions from or to them are unreliable.", "The lowest plasmon is taken as the first energy at which ε₁ rises through zero with an ε₂ under 2, or under 5 if that zero is sharp. The strongest peak of energy loss can lie far higher. Over 8 eV ε₁ often grazes zero, so the plasmon can be many eV wide, and another zero could have counted. Its energy hasn't been tested against measurement."], "structure": {"cell": {"a": 5.093, "b": 9.082, "c": 7.32}, "sites": [["Ca", "2a", 0, 0.0757, 0], ["La", "2a", 0, 0.3454, 0.3652], ["La", "2b", 0.5, 0.1644, 0.653], ["La", "2b", 0.5, 0.4108, 0.0138], ["Cu", "2a", 0, 0.3439, 0.7615], ["Cu", "2b", 0.5, 0.1502, 0.2573]], "relaxed_in": "r²SCAN", "starting_structure": "a calculated one from the Alexandria database"}, "values": {"unscreened_plasma_energy_of_free_electrons_eV": 2.49, "least_unscreened_plasma_energy_over_polarisations_eV": 2.06, "polarisation_of_plasmon_and_onset": "along a", "lowest_plasmon_eV": 10.8, "interband_onset_eV": null, "reflectance_percent": {"450 nm": 51, "550 nm": 63, "633 nm": 64, "650 nm": 64}, "permittivity_at_633_nm": {"ε1": -9.1, "ε2": 19}, "dip_in_reflectance": {"wavelength_nm": 410, "reflectance_percent": 41}, "interband_ε2": {"0.5 eV": 62, "0.75 eV": 47, "1 eV": 37, "1.25 eV": 35, "1.5 eV": 27, "2 eV": 18, "3 eV": 7.8, "5 eV": 5.2}, "plasmonic_quality_−ε1/ε2_at_633_nm": 0.49, "colour_CIELAB": {"L*": 83, "a*": -4, "b*": 11, "C*": 11}, "sunlight_absorbed_by_an_opaque_piece_percent": 39, "daylight_through_a_10_nm_film_percent": 29, "width_of_hyperbolic_range_eV": 0.0, "absorption_of_a_small_sphere_in_water_um2_per_um3": {"400 to 700 nm": 24, "700 to 1350 nm": 4.8}, "mean_interband_ε2_from_800_to_2500_nm": 41}, "ground_state": {"method": "r²SCAN", "program": "dft", "energy_above_hull_meV_per_atom": 28, "magnetic_order": "none"}, "notes_on_the_results": {"notes": ["The free electrons' plasma energy is 2.49 eV (2.8 along a, 2.1 along b and 2.6 along c). The plasmon is given for light polarised along a, where the crystal conducts best. That polarisation's ε₁ first rises through zero at 0.91 eV, but with an ε₂ of 29 that is too damped to count as a plasmon. The lowest zero that is sharp, or has little loss, is the plasmon at 10.80 eV.", "Up to 8 eV, the mean ε₂ of the transitions between bands has a local peak of 9.1 at 3.3 eV. For light polarised along a, the ε₂ of the transitions between bands is already over 1 at 0.3 eV, the lowest energy that is looked at, so no onset is given. A clear window, in which it stays under 1 just above the plasmon, is looked for only where the plasmon lies under 5 eV.", "At 633 nm, depending on the polarisation, it reflects 64% along a, 62% along b and 65% along c, a contrast of 2 points by the unrounded values.", "Between 0.5 and 5 eV, a small sphere of it in water absorbs with its most prominent peak at 2.84 eV, where its cross-section for each volume is 42 μm² per μm³ and ε is −2.5 + 6.6i for the polarisation that absorbs most. By 5 eV that cross-section has risen further, to 103. The sphere's plasmon needs ε₁ near −3.5 and a small ε₂.", "From 0.92 eV to 1.20 eV, ε₁ is negative for one polarisation and positive for another, and that is the widest of several such stretches. But to count as hyperbolic it has to be larger in size than ε₂ in both, and no such range is 0.05 eV wide. Within that stretch it comes nearest at 0.98 eV, where ε is 3.4 + 29i along a, −1.9 + 41i along b and −4.9 + 42i along c."]}, "run_times": {"this_property": ["r²SCAN single point with independent-particle optics (12 atoms, 200 k-points, 100-point k-mesh for the optics, 257 bands, k·p interpolation between the k-points): 4.8 min on 4 vCPUs (AMD EPYC)."]}}